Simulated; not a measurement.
{"formula": "Ba2TiSi2O8", "space_group": "P4bm", "property": "large polarons", "method": {"name": "r²SCAN, by Fröhlich's model and Feynman's solution of it, from the band masses, the Born charges and the vibrations at Γ", "program": "dft", "known_error": "In our tests on six simple semiconductors and halides, the electrons' coupling lay within 20% of the value that follows from measurements in five (listed by Devreese, arXiv:cond-mat/0004497) and was half of it in CuCl (whose measured phonon we took from memory), and holes, edges of d or f bands and compounds of Pb, Bi or Po weren't tested."}, "notes": ["Masses are in electron masses, at the polar phonons' energy from each band edge, and α is the Fröhlich coupling. The model leaves out short-range forces, which can trap a carrier whatever its α.", "Here k is in the reciprocal vectors of the cell that is given.", "The remaining notes are on the crystal's structure and ground state.", "In a wide-gap oxide of Ti, V, Nb, Ta, Mo or W, the gap in r²SCAN is typically 0 to 15% below the measured edge of absorption, by our tests."], "structure": {"cell": {"a": 8.552, "c": 5.214}, "sites": [["Ba", "4c", 0.1731, 0.6731, 0], ["Ti", "2a", 0, 0, 0.4595], ["Si", "4c", 0.3719, 0.8719, 0.483], ["O", "2a", 0, 0, 0.7832], ["O", "2b", 0.5, 0, 0.3673], ["O", "4c", 0.3736, 0.8736, 0.7883], ["O", "8d", 0.0772, 0.2073, 0.3516]], "relaxed_in": "r²SCAN", "starting_structure": "a measured one from the Crystallography Open Database"}, "values": {"electron_frohlich_coupling": 10.3, "electron_polaron_binding_meV": null, "electron_polaron_mass_m_e": null, "hole_frohlich_coupling": 8.18, "hole_polaron_binding_meV": null, "hole_polaron_mass_m_e": null, "mean_longitudinal_polar_phonon_meV": 43}, "ground_state": {"method": "r²SCAN", "program": "dft", "energy_above_hull_meV_per_atom": 0, "magnetic_order": "none"}, "notes_on_the_results": {"notes": ["ε∞ is 3.16 and ε₀ is 13.6, and 1/ε∞ − 1/ε₀, as a mean over directions, is 0.240. The longitudinal polar modes that screen most lie between 9 and 130 meV. One mean stands for them only roughly.", "Electrons, at Γ: the conductivity mass is 4.2, and α uses ⟨√m⟩² = 5.1. Summed over the polar modes, α is 10.31, and with a mean phonon of 43 meV the length √(ħ/2mω) is 4.2 Å. The polaron is bound by 611 meV, and its mass is 1200. With the band's anisotropy, the coupling adds to the polaron's mass, to first order, as α = 14.03 would in a round band. By direction and band, the masses run from about 2.5 to 98 or more, so one mass stands for them only roughly. The polaron's binding and mass count as no value, since so strongly coupled a carrier may well trap itself and hop, which a large polaron's model doesn't describe. Many carriers would lie further from the edge than the band was followed, so the conductivity mass and the polaron's mass are rough.", "Holes, at a point near k = (0.25, 0.25, 0): the conductivity mass is 3.2, and α uses ⟨√m⟩² = 3.1. Summed over the polar modes, α is 8.18, and with a mean phonon of 43 meV the length √(ħ/2mω) is 5.3 Å. The polaron is bound by 432 meV, and its mass is 200. With the band's anisotropy, the coupling adds to the polaron's mass, to first order, as α = 10.81 would in a round band. By direction and band, the masses run from about 1.1 to 12 or more, so one mass stands for them only roughly. The polaron's binding and mass count as no value, since so strongly coupled a carrier may well trap itself and hop, which a large polaron's model doesn't describe. The conductivity mass and the polaron's mass are unsure, since they depend on how the band is interpolated and averaged between the calculated directions. At 0.60 Å⁻¹ from this edge the band is still within 0.04 eV of it, where even the heaviest fitted mass would put it 0.12 eV away. So the band is flatter along that way than the model takes it to be, or has another valley there, and these carriers' values are rough.", "Each band within 0.12 eV of an edge is calculated out to 0.4 Å⁻¹ from it, and interpolated smoothly between the calculated directions. The conductivity mass is from the carriers' mean squared speed in those bands, by Boltzmann's weights. Their kT is set to two fifths of the phonons' energy, so that a parabolic band's current would be carried at that energy.", "For the coupling and the range of masses, a band is taken as a parabola in each direction, which understates α and the polaron's mass where it flattens further out. Where it doesn't reach the phonons' energy, the parabola is fitted where it comes nearest to that, and is rough. In the coupling, a split-off band counts by its Boltzmann factor at 300 K, or is left out if it's over 0.04 eV away and flat in some direction. A polaron's mass is the conductivity mass times the factor that Feynman's whole solution gives for the ellipsoid that best fits its band."]}, "run_times": {"this_property": ["r²SCAN DFPT Γ-point phonons, permittivity and Born charges with their ground state (26 atoms, 24 k-points): 7.0 min on 16 vCPUs (Intel Xeon).", "r²SCAN single point with band energies, 2 runs (26 atoms, 24 k-points): 37 s (bands at 49 k-points) and 48 s (bands at 91 k-points) on 16 vCPUs (Intel Xeon).", "r²SCAN single point with band energies, 13 runs (26 atoms, 24 k-points): from 29 s to 1.7 min (both of those: bands at 5 k-points) on 4 vCPUs (Intel Xeon), summing to 12 min.", "Together these used 3.0 vCPU-hours."]}}